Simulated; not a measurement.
{"formula": "La3Co2In4", "space_group": "P-6", "property": "magnetic ordering temperature, exchange couplings and magnons", "method": {"name": "r²SCAN linear response, with a classical Monte Carlo", "program": "The DFT code and UppASD 6.0.2"}, "notes": ["The spins are turned slightly, with all the electrons free to relax, and the energy is mapped on E = −Σ J e·e over pairs of unit vectors, so a positive J favours parallel spins.", "The response is on a k-mesh of 200 points, with 192 empty bands and a smearing of 0.1 eV.", "The model leaves out anisotropy, which can hold a collinear order against a small gain.", "The Curie–Weiss temperature is much rougher than an ordering temperature, and can have the wrong sign where couplings compete.", "A coupling's neighbours are the number of such pairs that an atom of its first site has, on average.", "An element's sites are numbered as they come in the structure.", "The remaining notes are on the crystal's structure and ground state.", "r²SCAN puts the magnetic metals Cr, Fe and Co too low in energy beside many of their compounds, so one that has been made can seem unstable, most of all where that element is among its competing phases.", "r²SCAN can give a metal moments that are too large, or that the real one lacks, and can choose the wrong order."], "caution": "Some of these results are doubtful; see the notes after them.", "values": {"neel_temperature_K": null, "mean_field_temperature_K": null, "curie_weiss_temperature_K": 87, "model_keeps_the_order": false, "magnon_bandwidth_meV": null, "mean_spins_within_spheres_μB": {"Co1": 1.81, "Co2": 1.16}, "chief_couplings": [{"pair": "Co1–Co1", "distance_Å": 3.95, "neighbours": 2, "spins": "parallel", "J_meV": 16.2}, {"pair": "Co1–Co1", "distance_Å": 7.9, "neighbours": 2, "spins": "parallel", "J_meV": 3.0}, {"pair": "Co1–Co1", "distance_Å": 8.07, "neighbours": 2, "spins": "opposed", "J_meV": -2.1}, {"pair": "Co1–Co1", "distance_Å": 8.07, "neighbours": 2, "spins": "opposed", "J_meV": -1.2}, {"pair": "Co1–Co1", "distance_Å": 8.07, "neighbours": 2, "spins": "parallel", "J_meV": 0.2}, {"pair": "Co2–Co2", "distance_Å": 3.95, "neighbours": 2, "spins": "parallel", "J_meV": 21.1}, {"pair": "Co2–Co2", "distance_Å": 7.9, "neighbours": 2, "spins": "parallel", "J_meV": 6.4}, {"pair": "Co1–Co2", "distance_Å": 5.06, "neighbours": 4, "spins": "opposed", "J_meV": -3.0}, {"pair": "Co1–Co2", "distance_Å": 5.06, "neighbours": 2, "spins": "parallel", "J_meV": -1.1}]}, "structure": {"cell": {"a": 8.066, "c": 3.951}, "sites": [["La", "3j", 0.0315, 0.427, 0], ["Co", "1a", 0, 0, 0], ["Co", "1d", "1/3", "2/3", 0.5], ["In", "1f", "2/3", "1/3", 0.5], ["In", "3k", 0.2428, 0.2444, 0.5]], "relaxed_in": "r²SCAN", "starting_structure": "a guess, made by putting other elements into another crystal's structure, and relaxing or resizing it with learned potentials"}, "ground_state": {"method": "r²SCAN", "program": "dft", "energy_above_hull_meV_per_atom": 144, "magnetic_order": "antiferromagnetic"}, "notes_on_the_results": {"notes": ["With all its spins parallel, the crystal lies 83 meV per spin above this order in r²SCAN, which is far more than in the model. So its spins don't follow the model, and none of these values can be relied on.", "In this calculation it is a metal. The moment on La (0.12 μB) counts as induced, and not as a spin.", "All of one atom's couplings add up to: Co1 +56.5, Co2 +67.1 meV. In such a sum each counts as positive where it favours this order. The model fades them out between 7 and 14 Å, and each sum is of the faded ones, though the chief couplings are given whole. Pairs that the crystal's symmetry relates have different couplings in this order, which no Heisenberg model on a rigid lattice would give. One cause may be that the order strains the cell, so that the pairs' lengths differ from those listed by up to 0.02 Å. The couplings are therefore averaged for all but the magnons, and then add up to: Co1 +46.8, Co2 +62.1 meV. In the model, parallel spins lie 14 meV per spin above this order, with the structure held.", "Cooled in UppASD, the model ends in a spiral or canted state, 0.62 meV per spin below this order. That gain is 2.2% of the cooled state's energy. In that state the Co1–Co2 pairs at 5.06 Å that are parallel in this order have a mean cosine of −0.95, and the Co1–Co2 pairs at 5.06 Å that are opposed in this order have a mean cosine of −0.60.", "In a classical Monte Carlo (UppASD) the cooled state orders at 42 K, against 228 K in mean field. Since that state isn't the collinear order that was calculated, neither of its temperatures is given as a value. Couplings from small turns may not hold so far from the calculated order, so they suggest only that turning some spins would lower it. In two directions or three the order has next to no stiffness against a slow twist, since its couplings are weak there, or cancel. The Monte Carlo's figure then rests on what little holds the order together, and on the shape of the sample that was simulated, so it isn't given as a value. Whether and where the real crystal orders would also depend on quantum fluctuations and on the anisotropy, which is left out.", "The remaining notes are on the crystal's structure and ground state.", "In its magnetic order, a distortion shifts atoms by up to 0.02 Å, which is averaged out in the structure that is given."]}, "run_times": {"this_property": ["r²SCAN single point (18 atoms, 36 k-points, spin-polarised, light settings): 23 s on 16 vCPUs (Intel Xeon).", "r²SCAN single point with exchange couplings (18 atoms, 200 k-points, spin-polarised): 27 min on 32 vCPUs (AMD EPYC).", "UppASD, classical Heisenberg Monte Carlo temperature scan with the model's ground state and spin waves (4 spins and 204 couplings per cell, supercells of some thousands of spins): 82 s on 16 vCPUs (Intel Xeon).", "Together these used 15 vCPU-hours."]}}